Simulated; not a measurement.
{"formula": "RbOs2O6", "space_group": "Fd-3m", "property": "sound speeds, the Debye temperature, and rough estimates of the thermal conductivity", "method": {"name": "Christoffel's equation for sound, starting from the crystal as relaxed in r²SCAN", "program": "VASP 6.6.1", "in_general": "The elastic constants, from strained cells in the ground state's own method, give the speeds and the Debye temperature. Cahill's model gives the conductivity of a glass, and Slack's formula a rough one for the crystal, with no scattering calculated and the anharmonicity guessed from Poisson's ratio. In our test on 51 measured crystals, with r²SCAN's elastic constants, Slack's was typically off by a factor of 2.6, either way. The ground state's own program gives the stresses. Our own scripts fit the elastic constants to them, and apply the published formulas.", "caveats": ["The ground state's runs didn't search the filling of the open d or f shell, so a state of lower energy, perhaps with a gap, may have been missed."]}, "structure": {"origin_choice": 2, "cell": {"a": 10.12}, "sites": [["Rb", "8a", 0.125, 0.125, 0.125], ["Os", "16d", 0.5, 0.5, 0.5], ["O", "48f", 0.4338, 0.125, 0.125]], "relaxed_in": "r²SCAN", "starting_structure": "a measured one from the Crystallography Open Database"}, "values": {"longitudinal_sound_speed_of_a_polycrystal_in_km/s": null, "shear_sound_speed_of_a_polycrystal_in_km/s": null, "Debye_mean_of_the_sound_speeds_in_km/s": null, "highest_sound_speed_in_any_direction_in_km/s": null, "lowest_sound_speed_in_any_direction_in_km/s": null, "acoustic_impedance_of_a_polycrystal_in_MRayl": null, "Debye_temperature_from_the_elastic_constants_in_K": null, "least_lattice_thermal_conductivity_at_300_K_by_Cahill's_model_in_W/(m_K)": null, "lattice_thermal_conductivity_at_300_K_by_Slack's_formula_in_W/(m_K)": null}, "notes_on_the_results": {"notes": ["Sound, from the elastic constants by VASP's r²SCAN: not settled, since a strained cell's calculation failed."]}, "run_times": {"this_calculation": ["The learned potential PET-OMat, finite-difference Hessian to precondition DFT's relaxation (36 atoms): 15 s on 4 vCPUs (AMD EPYC).", "VASP, r²SCAN relaxation in a fixed cell for the elastic constants, unfinished (36 atoms, 384 k-points, spin-polarised): 10 h on 32 vCPUs (AMD EPYC).", "Together these used 320 vCPU-hours."]}}